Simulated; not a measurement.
{"formula": "MgGaON", "space_group": "Pca2_1", "property": "second-order optical susceptibility", "method": {"name": "r²SCAN perturbation theory to third order, for the electrons at low frequency with the ions held", "program": "The DFT code for the response for the crystal's structure, with our own scripts for the figures over directions", "known_error": "In our tests on 17 crystals with gaps over 1.5 eV in r²SCAN, a main entry was typically 15% from the one measured with infrared light and at worst 3 times it, in NaNO₂, and small entries were far rougher."}, "notes": ["The response has local fields but no excitons, and keeps r²SCAN's own gap, which is about 2.6 eV on its k-mesh, though a mesh can miss the band edges.", "d is half of χ⁽²⁾, in Voigt's notation with x, y and z along a, b and c. Symmetry, and Kleinman's at low frequency, gives the entries that aren't listed, and all change sign in the inverted crystal.", "A powder's d is Kurtz and Perry's root mean square over orientations, which ignores phase matching. The largest d is a size, without its sign.", "Miller's ratio is the powder's d over the cube of the mean linear susceptibility.", "The remaining notes are on the crystal's structure and ground state.", "The gap in r²SCAN is typically 20 to 30% too narrow, by our tests."], "structure": {"cell": {"a": 5.605, "b": 6.443, "c": 5.193}, "sites": [["Mg", "4a", 0.0857, 0.1283, 0], ["Ga", "4a", 0.0879, 0.6137, 0.007], ["O", "4a", 0.0744, 0.131, 0.6138], ["N", "4a", 0.0921, 0.6186, 0.6375]], "relaxed_in": "r²SCAN", "starting_structure": "a calculated one from the Open Quantum Materials Database"}, "values": {"powder_d_pm_per_V": 0.38, "largest_d_with_pump_and_harmonic_polarised_alike_pm_per_V": 0.58, "light_polarised_for_that_d": "along c", "d_pm_per_V": {"d33": -0.58, "d32": -0.27, "d31": -0.2}, "refractive_indices_for_light_polarised": {"along a": 2.021, "along b": 1.946, "along c": 2.056}, "miller_ratio_pm_per_V": 0.014}, "ground_state": {"method": "r²SCAN", "program": "dft", "energy_above_hull_meV_per_atom": 131, "magnetic_order": "none"}, "notes_on_the_results": {"notes": ["The structure was relaxed with older ones."]}, "run_times": {"this_property": ["r²SCAN DFPT Raman tensors and χ⁽²⁾ with their ground state (16 atoms, 80 k-points, further k-points of its own for the field's response): 4.8 min on 16 vCPUs (Intel Xeon)."]}}